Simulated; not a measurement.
{"formula": "MoFe2Ni", "space_group": "I-4m2", "property": "relaxed structure and formation energy", "method": {"name": "r²SCAN", "program": "dft", "known_error": "On magnetic metals in our tests, it missed measured formation enthalpies by 0.08 eV per atom and volumes by 2% on average. Its competing phases and elements may have used any of our builds. Put on one zero, their energies agreed within 0.13 meV per atom in nine of ten, but about one magnetic run in fifty ended in another state."}, "notes": ["A learned potential took the relaxation's first steps, and DFT finished it. No distortion of lower symmetry was looked for, except any that an order of spins or orbitals brings, so the crystal may be unstable against one.", "The hull is built from a list of measured and predicted phases of these elements, in the same method. Most of those were relaxed by a learned potential and then loosely by DFT, which in a few left the potential's cell as it was.", "In our tests the cohesive energies of 22 transition metals missed by 0.4 eV per atom on average, and a compound carries its elements' errors in proportion.", "The states at the Fermi level are averaged over about 0.1 eV.", "A label such as Fe1 counts that element's sites, in the structure's order.", "The formation energy is relative to bcc Mo, ferromagnetic bcc Fe and ferromagnetic fcc Ni.", "Our list of phases has no other structure of this formula, so none was compared.", "r²SCAN puts the magnetic metals Cr, Fe and Co too low in energy beside many of their compounds, so one that has been made can seem unstable, most of all where that element is among its competing phases. In our tests, the formation energies of CoSb, Co₂P, Zr₂Co, HfCo₂, FeGe, FeSi and Cr₃Si lay about 0.1 to 0.2 eV per atom above measured ones, but those of Pt's alloys with Cr or Fe (CrPt₃, FePt, FePt₃ and Fe₃Pt) lay about as far below.", "r²SCAN can give a metal moments that are too large, or that the real one lacks, and can choose the wrong order."], "values": {"formation_energy_eV_per_atom": 0.145, "energy_above_hull_meV_per_atom": 204, "cohesive_energy_eV_per_atom": 4.76, "band_gap_eV": 0.0, "states_at_fermi_level_per_eV_per_atom": 0.59, "unenhanced_sommerfeld_coefficient_mJ_per_K2_per_mol_of_atoms": 1.38, "density_g_per_cm3": 9.08, "volume_Å3_per_atom": 12.18, "magnetic_order": "ferrimagnetic", "kind_of_order_is_decided_in_this_method": true, "net_moment_μB_per_formula_unit": 3.68, "dimensions_of_bonding": 3, "is_polar": false, "nearest_neighbours_Å": {"Fe–Ni": 2.55, "Mo–Fe": 2.55}, "neighbours": {"Mo": "8 Fe (4 at 2.55 and 4 at 2.60 Å) and 4 Ni at 2.60 Å [cuboctahedron]", "Fe1": "4 Mo at 2.55 Å, 4 Fe at 2.60 Å and 4 Ni at 2.60 Å [cuboctahedron]", "Fe2": "4 Ni at 2.55 Å, 4 Mo at 2.60 Å and 4 Fe at 2.60 Å [cuboctahedron]", "Ni": "8 Fe (4 at 2.55 and 4 at 2.60 Å) and 4 Mo at 2.60 Å [cuboctahedron]"}, "shortest_distances_of_other_pairs_Å": {"Mo–Mo": 3.61, "Ni–Ni": 3.61}, "lowest_mixture_of_other_formulas": [{"formula": "FeNi", "space_group": "P4/mmm", "share_of_atoms": 0.429, "formation_energy_eV_per_atom": -0.105, "structure_is_from": "the Materials Project"}, {"formula": "Fe8Ni", "space_group": "I4/mmm", "share_of_atoms": 0.321, "formation_energy_eV_per_atom": -0.044, "structure_is_from": "Alexandria"}, {"formula": "Mo", "share_of_atoms": 0.25}], "energy_above_that_mixture_meV_per_atom": 204}, "structure": {"cell": {"a": 3.611, "c": 7.47}, "sites": [["Mo", "2a", 0, 0, 0], ["Fe", "2b", 0, 0, 0.5], ["Fe", "2c", 0, 0.5, 0.25], ["Ni", "2d", 0, 0.5, 0.75]], "relaxed_in": "r²SCAN", "before_relaxation": {"source": "a calculated one from the Alexandria database", "space_group": "I-4m2", "cell": {"a": 3.667, "c": 7.21}, "sites": [["Mo", "2a", 0, 0, 0], ["Fe", "2b", 0, 0, 0.5], ["Fe", "2c", 0, 0.5, 0.25], ["Ni", "2d", 0, 0.5, 0.75]]}}, "run_times": {"relaxation_and_ground_state": ["The learned potential PET-OMat, first guess at the structure, which DFT may not use (4 atoms): 11 s on 4 vCPUs (AMD EPYC).", "r²SCAN single point, 4 runs (4 atoms, spin-polarised): from 30 s (200 k-points) to 82 s (1,024 k-points, light settings) on 4 vCPUs (Intel Xeon), summing to 3.6 min.", "r²SCAN relaxation (4 atoms, 800 k-points, spin-polarised, 9 steps): 51 s on 4 vCPUs (Intel Xeon).", "r²SCAN relaxation, 5 runs (spin-polarised): from 38 s (8 atoms, 400 k-points, 8 steps) to 69 s (8 atoms, 384 k-points, 9 steps) on 16 vCPUs (Intel Xeon), summing to 4.3 min.", "r²SCAN single point, 9 runs: from 8 s (4 atoms, 972 k-points, light settings) to 89 s (8 atoms, 432 k-points, spin-polarised, light settings) on 4 vCPUs (Intel Xeon), summing to 5.6 min.", "r²SCAN single point, 10 runs (spin-polarised): from 14 s (8 atoms, 432 k-points, light settings) to 42 s (16 atoms, 440 k-points) on 16 vCPUs, summing to 4.4 min.", "r²SCAN single point with band energies (4 atoms, 4,500 k-points, bands at 336 k-points, spin-polarised): 20 s on 16 vCPUs (Intel Xeon).", "Together these used 3.1 vCPU-hours."]}}